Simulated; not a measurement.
{"property": "core-level binding energies and their shifts (XPS)", "surface": "bare Al(111)", "species": "What this step leaves on the surface.", "step": "Dissociative adsorption, on bare Al(111): TaCl₅ dissociates at its bond to Cl", "equation": "TaCl₅ → TaCl₄* + Cl*", "notation": "A star marks what is bound to the surface.", "molecules": ["TaCl₅, tantalum pentachloride"], "structure_from": "r²SCAN+rVV10 in our DFT code relaxed it, after a search with a learned potential. In that functional the step's energy is -1.85 eV, where a negative one is downhill. That doesn't show that the step occurs, and the product may have lower forms.", "series": ["Core levels after a step on several surfaces: TaCl₅ dissociates at its bond to Cl, changing the surface", "Core levels after a step on bare Al(111): MCl₅ dissociates at its bond to Cl, changing the central atom M", "Core levels after a step on bare Al(111): TaL₅ dissociates at its bond to L, changing the ligand L"], "slab": "The slab was cut from the bulk crystal, with 4 atomic layers. The lowest 2 are held at the bulk's places. Here its cell has 64 Al, Ta and 5 Cl in all, on 1.10 nm², which makes 0.91 of the added species per nm².", "definition": "A binding energy is the energy that takes one electron out of that atom's core shell, with the other electrons relaxed and the nuclei held, as in the main line of an X-ray photoelectron spectrum (XPS). It counts from the Fermi level. For a shift from a gas, the clean face's work function is added. A shift is this line less the other, so that a positive one is a higher binding energy. Its initial-state part is the change in the depth of the shell's Kohn–Sham level without a hole, and its final-state part is the rest, which is negative where the hole is better screened. Satellites, multiplets and vibrations are left out.", "method": "Plane-wave PAW DFT in VASP 6.6.1, in r²SCAN, RPBE and PBEsol, all on that one structure, with a cutoff of 450 eV, real-space projectors, Gaussian smearing of 0.15 eV, a Γ-centred 3×3 mesh, and the Coulomb kernel cut off across the vacuum. The PAW files are Al_GW, Ta_pv and Cl_GW. Each energy is the difference of two self-consistent total energies, with and without the hole (ΔSCF). The hole is spherical and has no spin, and the rest of the core is frozen. The runs have no spin. The electron goes to the Fermi level. Our own classical correction, for a charge and its mirror image with the calculated dipole, takes out the repulsion of the hole's periodic images. Charges are Bader's, from critic2, and count the hole's own. They're only a rough guide to a shift, since a hole makes its atom's basin swell, and the border between two atoms of one element moves easily. So a species' gain of Bader electrons overstates what the hole draws from the slab, most of all where its atom is bonded to the surface. A bond here is a distance within about 0.4 Å of the sum of two covalent radii.", "scale": "The calculation gives only differences, so each functional is made to match one measured line of each element, which no shift depends on: Ta 4f7/2 at 21.6 eV from the Fermi level in tantalum (as given by the X-Ray Data Booklet); Cl 2p3/2 at 207.39 eV in HCl gas (as given by Beach, 1985); Al 2p3/2 at 72.7 eV from the Fermi level in aluminium (as given by Preobrajenski et al., 2021).", "known_errors": "Our lab check was on faces of metals, clean and with atoms or small molecules. r²SCAN missed 19 measured shifts of the substrate's own top atoms by 0.07 eV on average, or 20% of their mean size (RPBE by 0.06 eV and PBEsol by 0.06 eV), and by 0.1 at most, and had the right sign in 15 of the 15 of 0.2 eV or more. It missed 34 binding energies by 0.20 eV on average, or 0.05% (RPBE by 0.26 eV and PBEsol by 0.27 eV), and by 0.7 at most. In a change of those from one species or surface to another it missed by 0.29 eV, or 23% of the changes' mean size. That met our own marks. It had no case like this one, with such a species on this sort of substrate, so these values' errors may be larger. A transition metal's own line in a compound is less sure: r²SCAN missed 6 measured shifts of Ti, Cr, Fe and Co between gases by 0.45 eV on average, or 18% (HSE06 by 0.30 eV). The scale of Ta is set in a metallic crystal, and carries over to other materials less well. On such scales r²SCAN's binding energies of gases were off from measurements by -0.1 to +0.1 eV for Sn, -1.2 to -0.3 eV for Ti, -1.1 to -0.3 eV for Cr, +0.3 to +0.4 eV for Fe and +0.2 to +0.9 eV for Co (at most 0.3%), and no other element was tested. A distance between such a line and another element's has that error too, and shifts between like compounds should be surer. On the molecules by which we chose the PAW files, r²SCAN's shifts differed on average from those of all-electron PySCF, whose whole core relaxes, by 0.19 eV for Ta (6%; 3 molecules; 0.07 eV in the final-state part alone), 0.09 eV for Cl (3%; 7 molecules; 0.03 eV in the final-state part alone) and 0.15 eV for Al (6%; 6 molecules; 0.09 eV in the final-state part alone). In tests on Al, Cu or Ru, a line moved by 0.02 eV on average and 0.07 at most with the holes twice as far apart, at the same coverage (6 holes, in PBEsol); by 0.01 eV on average and 0.02 at most with a finer k-mesh (6 holes, in PBEsol); by 0.04 eV on average and 0.14 at most with a cutoff of 600 eV and exact projectors (6 holes, in r²SCAN). At the top of a tall species the holes' distance moved one by 0.11 eV. No thicker slab of a metal was tested. No shift of a surface species from a free molecule was checked against measurements, and such a one also has the error of the face's vacuum level. The lines are for this coverage, and include the field of the species in the other cells. In three PBEsol tests outside metals, a quarter of the coverage moved a line by 0.14 to 0.37 eV, or 14 to 27% of the species' change to the vacuum level. A line also depends on its structure: bonds 0.02 Å shorter moved one molecule's Hf 4f by 0.22 eV.", "substrate": {"about": "Its own lines are of a hole in a supercell of 64 atoms of the bulk crystal, at the slab's calculated lattice. The scales' crystals have lattices of their own, so even a pure metal's line can differ a little from the one that sets its scale.", "binding_energy_eV": {"Al 2p3/2": {"r²SCAN": 72.65, "RPBE": 72.64, "PBEsol": 72.64}}, "clean_face's_work_function_eV": {"r²SCAN": 4.07, "RPBE": 3.97, "PBEsol": 4.1}, "work_function_with_the_species_in_r²SCAN_eV": 4.98}, "lines": [{"line": "Ta 4f7/2", "atom": "Ta1", "which_is": "Ta in Cl4Ta, bonded to 4 Cl, and to 4 Al of the surface", "atoms_like_it_with_itself": 1, "bond_lengths_ang": {"Cl": [2.34, 2.34, 2.48, 2.49], "surface Al": [2.72, 2.72, 3.01, 3.07]}, "height_over_the_clean_face's_outermost_heavy_atom_ang": 2.2, "binding_energy_eV": {"r²SCAN": 23.86, "RPBE": 23.67, "PBEsol": 23.61}, "shifts": [{"from": "free TaCl5's Ta bonded to 5 Cl", "eV": {"r²SCAN": -5.92, "RPBE": -5.67, "PBEsol": -5.54}, "initial-state_part_in_r²SCAN_eV": -2.6, "final-state_part_in_r²SCAN_eV": -3.32}], "in_r²SCAN": {"bader_charge_without_and_with_the_hole_e": [0.83, 0.25], "species'_gain_of_bader_electrons_with_the_hole": 1.39, "correction_for_the_hole's_images_already_included_eV": 0.0}}, {"line": "Cl 2p3/2", "atom": "Cl2", "which_is": "Cl, bonded to Al of the surface", "atoms_like_it_with_itself": 1, "bond_lengths_ang": {"surface Al": [2.18]}, "height_over_the_clean_face's_outermost_heavy_atom_ang": 2.5, "binding_energy_eV": {"r²SCAN": 198.03, "RPBE": 198.08, "PBEsol": 198.13}, "shifts": [{"from": "free TaCl5's Cl bonded to Ta (the mean of 5 such atoms, at 205.97 eV in r²SCAN, which lie from 205.54 to 206.26)", "eV": {"r²SCAN": -3.87, "RPBE": -3.82, "PBEsol": -3.74}, "initial-state_part_in_r²SCAN_eV": -1.89, "final-state_part_in_r²SCAN_eV": -1.98}], "in_r²SCAN": {"bader_charge_without_and_with_the_hole_e": [-0.82, -0.09], "species'_gain_of_bader_electrons_with_the_hole": 0.44, "correction_for_the_hole's_images_already_included_eV": -0.02}}, {"line": "Cl 2p3/2", "atom": "Cl3", "which_is": "Cl in Cl4Ta, bonded to Ta, and to Al of the surface", "atoms_like_it_with_itself": 2, "bond_lengths_ang": {"Ta": [2.48], "surface Al": [2.37]}, "height_over_the_clean_face's_outermost_heavy_atom_ang": 2.6, "binding_energy_eV": {"r²SCAN": 199.1, "RPBE": 199.11, "PBEsol": 199.15}, "shifts": [{"from": "free TaCl5's Cl bonded to Ta (the mean of 5 such atoms, at 205.97 eV in r²SCAN, which lie from 205.54 to 206.26)", "eV": {"r²SCAN": -2.8, "RPBE": -2.78, "PBEsol": -2.71}, "initial-state_part_in_r²SCAN_eV": -0.58, "final-state_part_in_r²SCAN_eV": -2.22}], "in_r²SCAN": {"bader_charge_without_and_with_the_hole_e": [-0.74, -0.11], "species'_gain_of_bader_electrons_with_the_hole": 0.67, "correction_for_the_hole's_images_already_included_eV": -0.01}}, {"line": "Cl 2p3/2", "atom": "Cl4", "which_is": "Cl in Cl4Ta, bonded to Ta", "atoms_like_it_with_itself": 2, "bond_lengths_ang": {"Ta": [2.34]}, "height_over_the_clean_face's_outermost_heavy_atom_ang": 3.1, "binding_energy_eV": {"r²SCAN": 198.43, "RPBE": 198.48, "PBEsol": 198.52}, "shifts": [{"from": "free TaCl5's Cl bonded to Ta (the mean of 5 such atoms, at 205.97 eV in r²SCAN, which lie from 205.54 to 206.26)", "eV": {"r²SCAN": -3.47, "RPBE": -3.42, "PBEsol": -3.34}, "initial-state_part_in_r²SCAN_eV": -1.23, "final-state_part_in_r²SCAN_eV": -2.24}], "in_r²SCAN": {"bader_charge_without_and_with_the_hole_e": [-0.59, -0.01], "species'_gain_of_bader_electrons_with_the_hole": 0.83, "correction_for_the_hole's_images_already_included_eV": -0.03}}, {"line": "Al 2p3/2", "atom": "Al5", "which_is": "surface Al bonded to 6 Al, and to Cl and Ta of the species", "atoms_like_it_with_itself": 1, "bond_lengths_ang": {"Al": [2.8, 2.8, 2.87, 2.87, 2.87, 2.87], "species Cl": [2.35], "species Ta": [3.07]}, "height_over_the_clean_face's_outermost_heavy_atom_ang": 0.3, "binding_energy_eV": {"r²SCAN": 73.19, "RPBE": 73.18, "PBEsol": 73.17}, "shifts": [{"from": "the substrate's own line", "eV": {"r²SCAN": 0.54, "RPBE": 0.54, "PBEsol": 0.53}, "initial-state_part_in_r²SCAN_eV": 0.51, "final-state_part_in_r²SCAN_eV": 0.03}], "in_r²SCAN": {"bader_charge_without_and_with_the_hole_e": [0.71, -0.52], "correction_for_the_hole's_images_already_included_eV": 0.0}}, {"line": "Al 2p3/2", "atom": "Al6", "which_is": "surface Al bonded to 7 Al, and to Cl and Ta of the species", "atoms_like_it_with_itself": 1, "bond_lengths_ang": {"Al": "2.80 to 3.01", "species Cl": [2.37], "species Ta": [3.01]}, "height_over_the_clean_face's_outermost_heavy_atom_ang": 0.3, "binding_energy_eV": {"r²SCAN": 73.18, "RPBE": 73.17, "PBEsol": 73.17}, "shifts": [{"from": "the substrate's own line", "eV": {"r²SCAN": 0.53, "RPBE": 0.53, "PBEsol": 0.52}, "initial-state_part_in_r²SCAN_eV": 0.49, "final-state_part_in_r²SCAN_eV": 0.04}], "in_r²SCAN": {"bader_charge_without_and_with_the_hole_e": [0.69, -0.57], "correction_for_the_hole's_images_already_included_eV": 0.0}}, {"line": "Al 2p3/2", "atom": "Al7", "which_is": "surface Al bonded to 9 Al, and to Ta of the species", "atoms_like_it_with_itself": 2, "bond_lengths_ang": {"Al": "2.77 to 2.94", "species Ta": [2.72]}, "height_over_the_clean_face's_outermost_heavy_atom_ang": -0.1, "binding_energy_eV": {"r²SCAN": 72.39, "RPBE": 72.44, "PBEsol": 72.45}, "shifts": [{"from": "the substrate's own line", "eV": {"r²SCAN": -0.26, "RPBE": -0.21, "PBEsol": -0.19}, "initial-state_part_in_r²SCAN_eV": -0.31, "final-state_part_in_r²SCAN_eV": 0.05}], "in_r²SCAN": {"bader_charge_without_and_with_the_hole_e": [0.28, -1.5], "correction_for_the_hole's_images_already_included_eV": 0.0}}, {"line": "Al 2p3/2", "atom": "Al8", "which_is": "surface Al bonded to 6 Al, and to Cl of the species", "atoms_like_it_with_itself": 1, "bond_lengths_ang": {"Al": [2.82, 2.82, 2.87, 2.87, 2.87, 2.87], "species Cl": [2.18]}, "height_over_the_clean_face's_outermost_heavy_atom_ang": 0.3, "binding_energy_eV": {"r²SCAN": 73.04, "RPBE": 73.05, "PBEsol": 73.04}, "shifts": [{"from": "the substrate's own line", "eV": {"r²SCAN": 0.39, "RPBE": 0.4, "PBEsol": 0.4}, "initial-state_part_in_r²SCAN_eV": 0.29, "final-state_part_in_r²SCAN_eV": 0.1}], "in_r²SCAN": {"bader_charge_without_and_with_the_hole_e": [0.84, -0.4], "correction_for_the_hole's_images_already_included_eV": 0.0}}], "agreement_of_the_functionals": {"shifts_whose_sign_they_agree_on": 8, "shifts_whose_sign_they_disagree_on": 0, "their_mean_span": "0.10 eV, or 5% of the shifts' mean size"}, "clean_face's_top_atoms'_binding_energies_in_r²SCAN_eV": ["Al bonded to 9 Al, 0.0 Å deep: 72.58", "Al bonded to 12 Al, 2.3 Å deep: 72.63"], "structure": {"about": "In Å, with z along the outward normal. The atoms with lines are numbered, and the rest of the species and the slab's nearest atoms follow.", "cell_ang": [[11.281, 0.0, 0.0], [-5.641, 9.77, 0.0], [0.0, 0.0, 20.0]], "atoms": ["Ta1 0.00 0.00 0.00", "Cl2 -4.93 3.66 0.30", "Cl3 -2.11 -1.22 0.44", "Cl4 -1.09 1.89 0.85", "Al5 2.08 1.20 -1.91", "Al6 -2.00 -1.15 -1.93", "Al7 -0.69 1.30 -2.29", "Al8 -4.91 3.68 -1.88", "Cl 1.09 -1.89 0.86", "Cl 2.12 1.22 0.44", "Al 0.78 -1.25 -2.29", "Al -2.07 2.06 -4.56", "Al 0.77 2.05 -4.52", "Al -2.07 3.71 -2.27", "Al -0.67 -0.39 -4.52", "Al 0.75 3.72 -2.27", "Al -6.31 6.09 -2.29", "Al -3.52 1.26 -2.29", "Al -3.46 6.12 -2.27", "Al 3.60 -1.21 -2.27", "Al -7.75 3.66 -2.27", "Al -6.35 1.23 -2.27", "Al -3.46 -3.61 -2.25", "Al -4.86 -1.19 -2.25", "Al 2.16 -0.35 -4.52", "Al -2.06 -2.79 -4.53", "Al -3.45 -0.39 -4.53", "Al -3.51 4.49 -4.51", "Al -6.28 4.49 -4.52", "Al -4.89 2.09 -4.52", "Al 3.55 2.05 -4.54"]}, "run_times": ["the ground state of a slab in VASP, in PBEsol and then RPBE and then r²SCAN (70 atoms): 712 s on 16 vCPUs (Intel Xeon).", "a core hole of a slab in VASP, in PBEsol and then RPBE and then r²SCAN, 8 runs (70 atoms): 382 to 551 s each on 16 vCPUs (AMD EPYC, Intel Xeon)."]}